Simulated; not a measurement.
{"formula": "SrCrF6", "space_group": "C2/m", "property": "surface energy and band edges", "of": {"face": "(1 0 0)", "termination": "F, with 2 F at 1.09 Å beneath it as cut"}, "method": {"name": "r²SCAN+U (U = 1 eV on Cr) on a slab, with HSE06 for the band edges that are marked so", "program": "dft", "known_error": "Magnets with a gap are untested, and on ten faces of other crystals ionisation energies were on average 0.8 eV too low in r²SCAN and 0.4 eV off in HSE06, and up to 1.7 and 1.1 too low. No slab in those tests had a U."}, "notes": ["The slab was started in the crystal's magnetic order, and no other was tried at the face.", "The band edges are the crystal's own, and leave out the face's states in the gap.", "The moments are sizes, for each element's outermost atoms, however deep those lie. Each is within a sphere whose radius is about 0.4 of its atom's shortest bond, so a change in that bond at the face changes the value by that alone.", "The cut isn't flat, but goes round some atoms.", "The cut breaks 24.2 Sr–F (2.62 to 2.76 Å) bonds per nm², for the two new faces together.", "The slab is bare and stoichiometric. A learned potential (PET-OMat) chose its cut and starting positions, from which r²SCAN+U relaxed it, with its middle held. A reconstruction may have been missed.", "The remaining notes are on the crystal's structure and ground state.", "In our tests on five chlorides and bromides, the gap in r²SCAN with a U was up to 1.5 eV too narrow. We have tested no fluoride, whose gap may be several eV too narrow.", "r²SCAN+U can choose the wrong magnetic order, or give one to a crystal that really has none.", "With a U, an order of the d orbitals can distort a crystal far more than it really does."], "caution": "Some of these results are doubtful; see the notes after them.", "structure": {"cell": {"a": 6.209, "b": 7.19, "c": 4.6, "beta": 103.1}, "sites": [["Sr", "2a", 0, 0, 0], ["Cr", "2d", 0, 0.5, 0.5], ["F", "4i", 0.219, 0, 0.5764], ["F", "8j", 0.1013, 0.3251, 0.7798]], "relaxed_in": "r²SCAN+U (U = 1 eV on Cr)", "starting_structure": "a measured one from the Crystallography Open Database", "slab": {"atoms": 48, "thickness_A": 18.1, "surface_cell": {"a": 4.6, "b": 7.19, "gamma": 90.0}}}, "values": {"surface_energy_J_per_m2": 0.49, "ionisation_energy_eV": 8.04, "electron_affinity_eV": 7.06, "ionisation_energy_hse06_eV": 9.51, "electron_affinity_hse06_eV": 6.52, "gap_at_face_eV": 0.36, "filled_surface_states_above_valence_top_eV": 0.38, "empty_surface_states_below_conduction_bottom_eV": 0.24, "tensile_surface_stress_averaged_over_directions_N_per_m": 0.9, "outer_atoms_move_out_from_slab_middle_A": {"F": -0.1}, "moment_within_spheres_of_topmost_atoms_μB": {"Cr": 1.57}, "their_moment_within_spheres_in_the_crystal_μB": {"Cr": 1.62}}, "ground_state": {"method": "r²SCAN+U", "program": "dft", "energy_above_hull_meV_per_atom": 0, "magnetic_order": "ferromagnetic", "kind_of_order_is_decided_in_this_method": false}, "notes_on_the_results": {"notes": ["In HSE06 the crystal and the slab may have their open shells in different states, so its band edges are less sure.", "In the slab's middle, the orbitals that have a U started from the crystal's own filling. Near its faces they went on from a thinner slab's, which had started from that too. The free atoms were slightly shaken. Some or all of the outer Cr ions ended in another filling than the crystal's. The outer ions' other fillings weren't searched, and one may lie lower.", "The remaining notes are on the crystal's structure and ground state.", "The crystal's relaxation began in space group R-3m with 8 atoms in the primitive cell, and didn't keep that symmetry.", "The magnetic order is undecided, since the lowest states are too close to rank with confidence.", "The gap depends on the order: in r²SCAN+U and on the same k-points, another state, with opposed spins and no net moment, has a gap that is 0.14 eV wider."]}, "run_times": {"this_property": ["The learned potential PET-OMat, first guess at the structure, which DFT may not use (8 atoms): 8 s on 4 vCPUs (AMD EPYC).", "The learned potential PET-OMat, screening and relaxations of candidate slabs, 3 runs (at most 96 atoms): from 79 s (1 face) to 6.7 min (15 faces) on 16 vCPUs, summing to 9.3 min.", "r²SCAN+U relaxation in a fixed cell, 9 runs (spin-polarised): from 44 s (8 atoms, 350 k-points, 7 steps) to 4.4 min (32 atoms, 20 k-points, cell with vacuum, 8 steps) on 16 vCPUs, summing to 21 min.", "r²SCAN+U single point, 3 runs (8 atoms, spin-polarised): from 17 s (336 k-points) to 22 s (300 k-points) on 4 vCPUs (AMD EPYC), summing to 59 s.", "r²SCAN+U single point, 9 runs (spin-polarised, cell with vacuum): from 18 s (24 atoms, 12 k-points) to 2.1 min (48 atoms, 28 k-points) on 16 vCPUs (AMD EPYC), summing to 9.0 min.", "r²SCAN+U single point with band energies, 3 runs (bands at 29 k-points, spin-polarised, cell with vacuum): from 2.4 min (40 atoms, 30 k-points) to 4.7 min (48 atoms, 28 k-points) on 16 vCPUs (AMD EPYC), summing to 11 min.", "r²SCAN+U single point with band energies, 2 runs (8 atoms, bands at 1 k-point, spin-polarised): 9 s (75 k-points) and 12 s (192 k-points) on 4 vCPUs (AMD EPYC).", "HSE06 single point with band energies (8 atoms, 75 k-points, bands at 3 k-points, spin-polarised): 25 s on 16 vCPUs (AMD EPYC).", "HSE06 single point, with its SCF unconverged (24 atoms, 12 k-points, spin-polarised, cell with vacuum): 2.7 min on 16 vCPUs (AMD EPYC).", "HSE06 single point, 3 runs (12 k-points, spin-polarised, cell with vacuum): from 46 min (32 atoms) to 99 min (24 atoms) on 16 vCPUs, summing to 3.5 h.", "Together these used 70 vCPU-hours.", "These runs were for 3 cuts of its faces together."]}}